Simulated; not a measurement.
{"formula": "LiNbO3", "space_group": "R3c", "property": "a dopant's or impurity's charge states, levels and formation energy", "of": {"defect": "Si on Li's site"}, "series": ["Guests on Li's site in LiNbO3 (R3c)", "Si on Li's site in different crystals"], "results": {"r²SCAN": {"method": {"name": "r²SCAN supercell at one k-point, searched from several starting structures in PBEsol, corrected for its size, and set against HSE06's band edges, with the energies of the states that are stable or nearly so from a larger supercell of 190 atoms", "program": "VASP 6.6.1 for the supercells and the alignment of the band edges, and our DFT code for the host's permittivities, gap in HSE06 and competing phases, with our own scripts for the search, the relaxations and the size correction", "known_error": "As it's run here, against 16 measured levels of s and p elements on a site (12 in Si or Ge), this method was 0.09 eV off on average, or 7% of the gap (34% at worst), where guessing mid-gap is 31% off. That passed our mark. It gave no value for 2 more. The tests of the method as it's run here weren't blind: the calculation, and our rules for which values count, were refined after results on those cases had been seen, though nothing was fitted to them. Formation energies were checked only for 8 interstitial 3d metals in Si, and were 0.43 eV (16%) from measured ones on average, and mostly too low.", "formation_energies": "They are VASP's, all raised by 0.08 eV, which is our DFT code's difference from it on single points at a charge of +3, each with its own elements. That is because VASP's PAW files here are lighter."}, "values": {"host_band_gap_in_HSE06_eV": 5.03, "stable_charges": [3, 2, 1], "further_charges_may_be_stable": true, "transition_levels": [{"charges": "+3/+2", "rests_on": "the carrier's orbital in the distorted cell without it, which avoids self-interaction", "above_valence_band_eV": 4.32, "below_conduction_band_eV": 0.71, "kind": "electron localised at the defect"}, {"charges": "+2/+1", "above_valence_band_eV": null, "below_conduction_band_eV": null}], "formation_energy_with_fermi_level_at_valence_band_top_eV": {"+3": -10.43, "+2": -6.12, "+1": null}, "formation_energy_with_fermi_level_in_mid_gap_eV": -2.89, "growth_for_these_energies": {"favours_the_defect": "most", "chemical_potentials_from_elements_at_0_K_eV": {"Si": -1.95, "Li": -2.02}, "in_equilibrium_with": ["solid LiNbO₂ from the Materials Project", "solid LiNb₃O₈ from the Materials Project", "solid SiO₂ from the Materials Project"]}, "unpaired_electrons": {"+3": 0, "+2": 1}, "capture_of_a_carrier": {"charge_before": 2, "captures": "hole", "zero_phonon_line_eV": 4.32, "relaxation_energy_eV": 0.73, "mean_phonon_energy_meV": 87, "huang_rhys_factor": 8.4, "emission_peak_if_radiative_eV": 3.59, "emission_width_at_300_K_eV": 0.61}}, "bader_charges": {"method": "Bader's partition of r²SCAN's density in our DFT code, on VASP's structures and spins, in units of e. They are usually much smaller than formal charges.", "by_the_cell's_charge": {"+3": {"guest": 3.32, "atom_that_it_replaces": 0.91, "nearest_neighbours": [{"element": "O", "count": 6, "mean_charge": -1.42, "in_the_perfect_crystal": -1.26}]}}}, "second_code": {"method": "Our DFT code repeated the stable states in r²SCAN as single points on VASP's structures and spins, with its own PAW files and its own energies of the elements. It then searched each for a lower electronic state, with the spin free and the atoms held. The structures, the band edges, any change in a larger supercell and any hydrogen-like estimate are taken from the first calculation, so those aren't checked. For a localised carrier only the closed shell at its structure was repeated, since its energy is taken from that.", "levels_above_valence_band": {"(+3/+2)": {"VASP_eV": 4.32, "dft_eV": 4.39, "difference_as_percent_of_the_gap": 1.6}}, "formation_energy_from_the_elements_in_mid_gap": {"VASP_eV": -2.9, "dft_eV": -2.83, "difference_as_percent": 2.8}, "search_by_charge": {"+3": "It found no state more than 0.05 eV lower."}}}, "HSE06": {"method": {"name": "HSE06 supercell at one k-point, with the atoms relaxed from where r²SCAN left them after a search in PBEsol, and also from where the other hybrid did, and corrected for its size, with r²SCAN's changes of energy in a larger supercell of 190 atoms", "program": "Our DFT code, after the semilocal runs in VASP 6.6.1, with our own scripts for the search, the relaxations and the size correction", "known_error": "As it's run here, against 18 measured levels of s and p elements on a site (13 in Si or Ge), this method was 0.08 eV off on average, or 9% of the gap (36% at worst), and mostly too high, where guessing mid-gap is 32% off. That passed our mark. The tests of the method as it's run here weren't blind: the calculation, and our rules for which values count, were refined after results on those cases had been seen, though nothing was fitted to them."}, "values": {"host_band_gap_eV": 5.13, "stable_charges": [3, 1, 0], "further_charges_may_be_stable": true, "transition_levels": [{"charges": "+3/+1", "above_valence_band_eV": 4.45, "below_conduction_band_eV": 0.68}, {"charges": "+1/0", "above_valence_band_eV": null, "below_conduction_band_eV": null}]}}, "DD-RSH-CAM": {"method": {"name": "DD-RSH-CAM supercell at one k-point, with the atoms relaxed from where r²SCAN left them after a search in PBEsol, and corrected for its size, with r²SCAN's changes of energy in a larger supercell of 190 atoms", "program": "Our DFT code, after the semilocal runs in VASP 6.6.1, with our own scripts for the search, the relaxations and the size correction", "known_error": "As it's run here, against 16 measured levels of s and p elements on a site (13 in Si or Ge), this method was 0.10 eV off on average, or 10% of the gap (42% at worst), and mostly too high, where guessing mid-gap is 31% off. That passed our mark. It gave no value for 2 more. The tests of the method as it's run here weren't blind: the calculation, and our rules for which values count, were refined after results on those cases had been seen, though nothing was fitted to them."}, "values": {"host_band_gap_eV": 6.19, "stable_charges": [3, 1, 0], "further_charges_may_be_stable": true, "transition_levels": [{"charges": "+3/+1", "above_valence_band_eV": 5.09, "below_conduction_band_eV": 1.11}, {"charges": "+1/0", "above_valence_band_eV": null, "below_conduction_band_eV": null}]}}}, "formation_energy_from_the_elements_in_mid_gap": {"about": "The guest comes from its element at 0 K, and any atom that it replaces returns to its own, so no compound limits their chemical potentials. The Fermi level is in the middle of HSE06's gap, and each method has its own lowest charge there. The elements have r²SCAN's structures and magnetic orders in each method, but for weak moments and moves worth under 0.05 eV, and any change that r²SCAN found in a larger supercell is added in each. Unless it's noted otherwise, the r²SCAN and rev-vdW-DF2 values are VASP's, shifted by our DFT code's difference from it on single points in r²SCAN. The HSE06 value comes from the same code and supercells as its levels, with no dispersion forces. The rev-vdW-DF2 value comes from single points in VASP on r²SCAN's structures and spins, at each charge within 0.5 eV of the lowest in r²SCAN. HSE06's and rev-vdW-DF2's formation energies haven't been checked against measurements.", "r²SCAN": {"program": "VASP, shifted towards our DFT code", "charge": 3, "energy_eV": -2.83}, "HSE06": {"program": "our DFT code", "charge": 3, "energy_eV": -2.83, "by_charge_with_fermi_level_at_valence_band_top_eV": {"+3": -10.53, "+1": -1.62}}, "rev-vdW-DF2": {"program": "VASP, shifted towards our DFT code", "charge": 3, "energy_eV": -2.51}, "agreement": {"on_the_sign": "they agree", "spread_eV": 0.32, "spread_as_percent_of_the_mean_size": 12}}, "explaining_quantities": {"about": "These are for the first supercell, and the charges that came out stable, except those whose energy is only an estimate. Each functional relaxes from the last one's structure, and stops once it's predicted to gain under 8 meV more (16 in r²SCAN, after its first step), so distances may be a few hundredths of an Å off its own minimum, or still the last one's. One k-point can split bonds that should be equal, by as much as 6% for a soft centre in a narrow gap, and so a splitting of that size doesn't show a real distortion. A guest's move off its site may be false too. Orbitals are Kohn–Sham ones at the supercell's one k-point, which misses the band edges, and count from that functional's own valence-band top with no correction for the cell's charge, so they aren't transition levels. The nearest atoms needn't all be bonded.", "host_band_edges_on_r²SCAN's_structure_with_the_mean_potentials_aligned": {"r²SCAN": {"valence_band_top_eV": 0.0, "conduction_band_bottom_eV": 3.94}, "HSE06": {"valence_band_top_eV": -0.71, "conduction_band_bottom_eV": 4.32}}, "host_static_permittivity_in_r²SCAN_principal_values": [24.3, 39.6, 39.6], "r²SCAN": {"moments_and_shares": "within VASP's atomic spheres", "nearest_atoms_of_the_replaced_atom_Å": {"O": [2.03, 2.03, 2.03, 2.23, 2.23, 2.23]}, "by_charge": {"+3": {"nearest_atoms_Å": {"O": [1.79, 1.79, 1.79, 1.85, 1.85, 1.85]}, "guest_off_its_site_Å": 0.21, "largest_move_of_a_host_atom_Å": 0.34, "the_cell's_moment_μB": 0, "highest_filled_orbital": {"eV": -0.07, "percent_on_the_guest": 0}, "lowest_empty_orbital": {"eV": 3.61, "percent_on_the_guest": 0}}, "+2": {"nearest_atoms_Å": {"O": [1.77, 1.79, 1.79, 1.84, 1.84, 1.87]}, "guest_off_its_site_Å": 0.22, "largest_move_of_a_host_atom_Å": 0.36, "percent_of_the_trapped_carrier_on_the_guest": 0}}}, "HSE06": {"moments_and_shares": "Hirshfeld's and Voronoi's, in our DFT code", "nearest_atoms_of_the_replaced_atom_Å": {"O": [2.06, 2.06, 2.06, 2.24, 2.25, 2.25]}, "by_charge": {"+3": {"nearest_atoms_Å": {"O": [1.79, 1.8, 1.8, 1.85, 1.85, 1.85]}, "guest_off_its_site_Å": 0.24, "largest_move_of_a_host_atom_Å": 0.38, "the_cell's_moment_μB": 0, "highest_filled_orbital": {"eV": -0.07, "percent_on_the_guest": 0}, "lowest_empty_orbital": {"eV": 4.91, "percent_on_the_guest": 0}}, "+1": {"nearest_atoms_Å": {"O": [1.75, 1.81, 1.83, 1.84, 1.84, 1.86]}, "guest_off_its_site_Å": 0.28, "largest_move_of_a_host_atom_Å": 0.43, "the_cell's_moment_μB": 0, "highest_filled_orbital": {"eV": 3.81, "percent_on_the_guest": 0}, "lowest_empty_orbital": {"eV": 5.04, "percent_on_the_guest": 0}}}}, "DD-RSH-CAM": {"moments_and_shares": "Hirshfeld's and Voronoi's, in our DFT code", "nearest_atoms_of_the_replaced_atom_Å": {"O": [2.08, 2.08, 2.08, 2.25, 2.26, 2.26]}, "by_charge": {"+3": {"nearest_atoms_Å": {"O": [1.79, 1.79, 1.79, 1.83, 1.84, 1.84]}, "guest_off_its_site_Å": 0.26, "largest_move_of_a_host_atom_Å": 0.41, "the_cell's_moment_μB": 0, "highest_filled_orbital": {"eV": -0.06, "percent_on_the_guest": 0}, "lowest_empty_orbital": {"eV": 5.99, "percent_on_the_guest": 0}}, "+1": {"nearest_atoms_Å": {"O": [1.74, 1.8, 1.82, 1.82, 1.82, 1.85]}, "guest_off_its_site_Å": 0.29, "largest_move_of_a_host_atom_Å": 0.47, "the_cell's_moment_μB": 0, "highest_filled_orbital": {"eV": 3.78, "percent_on_the_guest": 0}, "lowest_empty_orbital": {"eV": 6.11, "percent_on_the_guest": 0}}}}}, "structure": {"host": {"relaxed_in": "r²SCAN", "relaxed_by": "our DFT code", "cell": {"a": 5.138, "c": 13.884}, "sites": [["Li", "6a", 0, 0, 0], ["Nb", "6a", 0, 0, 0.2181], ["O", "18b", 0.0448, 0.3435, 0.2812]], "starting_structure": "a measured one from the Crystallography Open Database"}, "defect_in_r²SCAN": {"supercell_vectors_Å": [[-5.138, -8.899, 0.0], [-10.275, 0.0, 0.0], [-5.138, -2.966, -9.256]], "the_16_nearest_atoms_from_the_guest_by_charge_Å": {"+3": [["O", 1.57, -0.03, -0.85], ["O", -0.75, 1.38, -0.85], ["O", -0.82, -1.34, -0.85], ["O", 0.6, -1.28, 1.19], ["O", -1.41, 0.12, 1.19], ["O", 0.81, 1.16, 1.19], ["Nb", 0.0, 0.0, 2.91], ["Nb", -0.04, -3.06, 0.46], ["Nb", -2.63, 1.57, 0.46], ["Nb", 2.68, 1.51, 0.46], ["O", 1.53, -2.85, -0.97], ["O", 1.7, 2.76, -0.96], ["O", -3.24, 0.1, -0.97], ["Nb", 2.53, -1.51, -1.84], ["Nb", -2.58, -1.43, -1.84], ["Nb", 0.04, 2.96, -1.84]], "+2": [["O", 1.55, -0.03, -0.87], ["O", -0.83, -1.33, -0.86], ["O", -0.77, 1.37, -0.87], ["O", 0.8, 1.17, 1.17], ["O", 0.58, -1.28, 1.19], ["O", -1.44, 0.13, 1.18], ["Nb", 0.01, -0.01, 2.87], ["Nb", 2.69, 1.49, 0.43], ["Nb", -2.65, 1.57, 0.45], ["Nb", -0.06, -3.09, 0.41], ["O", 1.53, -2.83, -0.97], ["O", 1.67, 2.78, -0.95], ["O", -3.26, 0.09, -0.98], ["Nb", 0.03, 2.96, -1.85], ["Nb", -2.6, -1.43, -1.85], ["Nb", 2.55, -1.51, -1.88]]}}}, "notes": {"on all the methods": ["Charges from +3 to +1 were calculated, in a supercell of 80 atoms whose images lie 10.3 Å apart. There, at one mean-value k-point, away from Γ, VASP relaxed 32 defect structures with PBEsol, and then, with r²SCAN, the best at each charge that the defect held. A relaxation stops, often at its first step in the second functional, once it is predicted to gain under 4 meV more in the first or 8 meV in the second (16 after its first step), and that gain is counted. One that runs out of steps may have up to 50 meV left. The size correction (after Kumagai and Oba) uses a static permittivity of 24 to 40 by axis. Of the structures in PBEsol, 20 began from random distortions, at charges of +3, +2 and +1. Where PBEsol left other forms near the best there, the lowest few were relaxed in r²SCAN too. That stage found no clearly lower state that is counted.", "Only the nearest neighbours are listed, so longer bonds may be left out.", "Every value leaves out spin–orbit coupling, which in r²SCAN narrows the host's gap by 0.04 eV (1%).", "The host was relaxed with its symmetry kept. On a coarser k-mesh that both codes took, VASP's gap with the supercell's PAW files differs from our DFT code's in HSE06 by −0.108 eV (−2.2%), and in DD-RSH-CAM by −0.125 eV (−2.1%). The conduction-band bottom is set by our DFT code's gap, so depths below it from VASP's cells would change by as much against VASP's own.", "DD-RSH-CAM's share of exact exchange comes from the electronic permittivity in r²SCAN, and wasn't made self-consistent. Fitted to the screening in the random-phase approximation on r²SCAN's bands, its inverse range is 1.40 Å⁻¹.", "The search can still miss a lower structure. In 91 settled defects of a random sample, twelve further random starting structures at each charge that they held lowered the least energy at some Fermi level by over 0.1 eV in 11, in r²SCAN's first supercell. The median of those falls was 0.4 eV (17% of the gap), and the largest 1.9 eV. Counting unstable charges too, 27 of 424 states fell by over 0.1 eV. This record's values include no such further random structures.", "To scale any error here, 0.1 eV is 2% of this crystal's gap in HSE06. The tests and other runs of ours that the methods' notes cite mostly used earlier builds of the programs."], "on r²SCAN": ["Aligned by the mean electrostatic potential, HSE06's valence-band top lies 0.71 eV below r²SCAN's, and its conduction-band bottom 0.38 eV above r²SCAN's, whose gap is 3.94 eV with the supercell's settings. Unless it is said below, a deep level stays put while those edges move, so its depth changes by that edge's shift.", "With r²SCAN, VASP also relaxed the states that are stable or nearly so in a larger supercell, of 190 atoms whose images lie 13.7 Å apart, and corrected them likewise. That changed their energies by −0.18 eV at +3, −0.01 eV at +2, +0.07 eV at +2 with the electron trapped, +0.07 eV at +2 with the electron trapped in another way and +0.10 eV at +1. The results include those changes, while the structures are the first cell's. Any other charge takes the change of the nearest one that was repeated without a trapped carrier. Counting from the valence-band top, the first cell alone gave (+3/+2) at 4.07 eV; (+2/+1) not settled; (+1/0) not settled. A still larger cell might move (+3/+2) and the formation energy by up to as much again, either way.", "At the level (+3/+2) the electron is localised on a single Nb (one with 6 O neighbours). Its energy is taken from the orbital that it fills, in the distorted cell with that orbital empty, since r²SCAN would spread it out, and moves with the conduction-band bottom from r²SCAN to HSE06. The level (+2/+1) isn't given: a further electron may well be held like the one before it, but this method can't show how deeply. It isn't known whether the defect can turn negative.", "At a charge of +3, it has 6 O at 1.79 to 1.85 Å, where Li had 6 O at 2.05 to 2.24 Å. At a charge of +2 the defect has the localised electron. 54% of its orbital is on one Nb, with 20% in all on two more Nb nearby. The first Nb's 6 bonds to O, of 1.95 to 2.08 Å, change by between −0.02 and +0.10 Å.", "At a charge of +2 the defect can capture a hole from the valence-band top, which frees 4.32 eV. The atoms then move, by 1.2 amu^½ Å in mass-weighted distance, and give 0.73 eV to phonons, so the emission peaks at 3.59 eV. That relaxation includes its change of +0.07 eV from the first supercell to the larger one in r²SCAN, since that cell changed the two charges' energies unequally. Of the first supercell's 0.66 eV, 0.37 eV is the correction for the cell's size, mostly for the ions' polarisation beyond it. The motion and its forces are only those within the cell. By the forces that set off that motion, the phonons' mean energy is 87 meV, and so the Huang–Rhys factor is 8.4. That makes the band 0.59 eV wide at half its height in the cold, and 0.61 eV at 300 K. The two states' parabolas cross 4.4 eV up, which is the classical barrier to capture without light. Any error in HSE06's gap passes into these energies. Stiff modes rule the phonons' mean energy, so the Huang–Rhys factor is a lower bound. The hole is taken from its band's edge, though by this method it first traps itself in this crystal, by 0.74 eV, which would lower the zero-phonon line by as much. In our tests of an earlier version of this method in GaN, emission peaks were 0.15 to 0.9 eV too low, or 4 to 26% of its gap.", "These further numbers aren't settled. A state at a charge of +1 isn't counted, since this method can't put a further, loosely held electron on the same footing as the trapped first one. If it is counted, then by r²SCAN's own states, at +3, +2 and +1, without the trapped one, (+2/+1) lies 0.28 eV below the conduction-band bottom. A carrier in a wide orbital is counted from its band edge there, and moves with it from r²SCAN to HSE06. The energy of so spread an electron depends on the cell. At its one k-point, the perfect crystal's lowest empty level lies 0.00 eV above the conduction-band bottom.", "By this method an electron also traps itself in the perfect crystal, by 0.37 eV, so no more than the rest of its depth binds it to the defect. Whether a charge more negative than +1 is stable isn't known, since that turns on an energy that this method can't give.", "These numbers aren't settled, and are only for information. With the Fermi level at the valence-band top, the formation energy came out at −1.14 eV or less at a charge of +1 and 3.88 eV or less at 0. A bound isn't a run's energy, but that of the next charge with a weakly bound carrier added.", "O₂ is taken as no richer than at 1000 K and 1 bar, and all else is at 0 K. With the Fermi level less than 3.48 eV above the valence-band top its energy is below zero, so it would form until it had pushed the Fermi level back.", "In such a compound of Nb, HSE06's gap may be too wide as well as too narrow, and the levels' depths err with it. The edges' error also passes into the formation energies of charged states, and of those with a shallow or localised carrier.", "The chemical potentials rest on energies at 0 K in r²SCAN, by our DFT code, of the elements, the host and any competing phases, each relaxed within its symmetry and searched for lower magnetic states in small cells. Those phases were picked from lists of known and predicted crystals by earlier calculations and learned potentials' estimates, so one may have been missed. Unmeasured cells that seem to be only the host with a little of the guest weren't counted."], "on HSE06": ["Our DFT code then relaxed the perfect cell and five of the defect's structures in HSE06, on the same lattice. The perfect cell's atoms moved by up to 0.06 Å, which gained 0.96 eV, and the defect's structures were given the same moves beforehand. The valence-band top and the gap of 5.13 eV are HSE06's by our DFT code for the crystal's own cell, whose atoms were relaxed likewise, but on a k-mesh and with its symmetry kept. That widened the gap by 0.10 eV.", "At each structure's end our DFT code searched for a lower electronic state, with the net spin free. The atoms were held in that search, so it can miss a state that is lower only once they have moved. For the states that count it found none more than 0.03 eV lower.", "At a charge of +1 the defect was also relaxed from the structure and spin that it has in DD-RSH-CAM, which gave the state that counts, whose gain on relaxing is from there.", "With r²SCAN, VASP also relaxed the states that are stable or nearly so in a larger supercell, of 190 atoms whose images lie 13.7 Å apart, and corrected them likewise. That changed their energies by −0.18 eV at +3, +0.07 eV at +2 and +0.10 eV at +1. HSE06 wasn't run in that cell, and its energies at those charges are given the same changes. A still larger cell might move a level by up to as much again, either way. Any other charge takes the change of the nearest one that was repeated without a trapped carrier. Where its own electron is spread and not trapped, that state takes the change of the one without it.", "As the Fermi level rises through the gap, the defect's charge goes from +3 to +1, then 0. (+3/+1) lies 4.45 eV above the valence-band top and 0.68 eV below the conduction-band bottom. It takes more than one electron at once, but there the charge +2 lies 0.01 eV higher, so near that a negative U isn't shown. (+1/0) isn't settled: at a charge of 0, its electron might trap itself in so polar a crystal, and no distortion that would trap it was calculated. It isn't known whether the defect can turn negative.", "Counting from the valence-band top, the study from r²SCAN's energies, in HSE06's gap of 5.03 eV on r²SCAN's structure, has (+3/+2) at 4.32 eV; (+2/+1) not settled; (+1/0) not settled. That study's energy at a charge of +2 isn't plain r²SCAN's, whose self-interaction tends to spread a carrier. The trapped electron's energy is taken from its orbital, as calculated in the same structure without that carrier. Not all of that study's levels are settled.", "At a charge of +3, it has 6 O at 1.79 to 1.85 Å, where Li had 6 O at 2.09 to 2.26 Å. At a charge of +1, it has 6 O at 1.75 to 1.86 Å, where Li had 6 O at 2.09 to 2.26 Å, and lies 0.3 Å off the site.", "The defect's own relaxation in HSE06 gained 0.12 eV at +3, 0.23 eV at +2 and 0.05 eV at +1. With self-interaction taken out, the study in r²SCAN traps an electron 0.71 eV from the conduction-band bottom, at a charge of +2. Methods can differ by half an eV or more on such a carrier, even on one structure.", "The following capture's numbers are only for information, and aren't settled, since one of its two states isn't counted as stable. At a charge of +1 the defect can capture a hole from the valence-band top, which frees 4.44 eV. The atoms then move, by 1.6 amu^½ Å in mass-weighted distance, and give 0.76 eV to phonons, so the emission peaks at 3.68 eV. Of that relaxation, 0.26 eV is the correction for the cell's size, mostly for the ions' polarisation beyond it. The motion and its forces are only those within the cell. By the forces that set off that motion, the phonons' mean energy is 77 meV, and so the Huang–Rhys factor is 9.9. That makes the band 0.57 eV wide at half its height in the cold, and 0.60 eV at 300 K. The two states' parabolas cross 4.4 eV up, which is the classical barrier to capture without light. Any error in HSE06's gap passes into these energies. This capture is at the level (+2/+1), 4.44 eV above the valence-band top and 0.69 eV below the conduction-band bottom. That isn't among the levels above, since the state at a charge of +2 misses being stable by 0.01 eV where it comes nearest. In that state, with one unpaired electron and 65% of the atoms' spin on one Nb, it has 6 O at 1.79 to 1.87 Å, where Li had 6 O at 2.09 to 2.26 Å, and lies 0.3 Å off the site.", "In such a compound of Nb, HSE06's gap may be too wide as well as too narrow, and the levels' depths err with it."], "on DD-RSH-CAM": ["Our DFT code then relaxed the perfect cell and four of the defect's structures in DD-RSH-CAM, on the same lattice. The perfect cell's atoms moved by up to 0.08 Å, which gained 1.75 eV, and the defect's structures were given the same moves beforehand. The valence-band top and the gap of 6.19 eV are DD-RSH-CAM's by our DFT code for the crystal's own cell, whose atoms were relaxed likewise, but on a k-mesh and with its symmetry kept. That widened the gap by 0.16 eV. DD-RSH-CAM's share of exact exchange falls from 100% at short range to 20% at long range, which is the inverse of the crystal's electronic permittivity, and is half way between at 0.3 Å. Where a band edge is made of d levels whose shell isn't full, DD-RSH-CAM's gap can be far too wide: by 1 to 3 eV in the monoxides from MnO to NiO (Liu et al., 2020, J. Phys.: Condens. Matter 32, 015502). In our tests it is 0.7 eV too wide in TiO₂, whose shell is empty, and in LiCoO₂, whose cobalt has no moment, it is 6.5 eV where HSE06 gives 4.2.", "At each structure's end our DFT code searched for a lower electronic state, with the net spin free. The atoms were held in that search, so it can miss a state that is lower only once they have moved. At a charge of +1 the state that counts is that search's, with opposed moments and no net spin, and lies 0.53 eV below the state with no net spin from which the search began, which is part of its gain on relaxing.", "With r²SCAN, VASP also relaxed the states that are stable or nearly so in a larger supercell, of 190 atoms whose images lie 13.7 Å apart, and corrected them likewise. That changed their energies by −0.18 eV at +3, +0.07 eV at +2 and +0.10 eV at +1. DD-RSH-CAM wasn't run in that cell, and its energies at those charges are given the same changes. A still larger cell might move a level by up to as much again, either way. Any other charge takes the change of the nearest one that was repeated without a trapped carrier. Where its own electron is spread and not trapped, that state takes the change of the one without it.", "As the Fermi level rises through the gap, the defect's charge goes from +3 to +1, then 0. (+3/+1) lies 5.09 eV above the valence-band top and 1.11 eV below the conduction-band bottom. It takes more than one electron at once, but there the charge +2 lies 0.04 eV higher, so near that a negative U isn't shown. (+1/0) isn't settled: at a charge of 0, its electron might trap itself in so polar a crystal, and no distortion that would trap it was calculated. It isn't known whether the defect can turn negative.", "Counting from the valence-band top, the study from r²SCAN's energies, in HSE06's gap of 5.0 eV, has (+3/+2) at 4.32 eV; (+2/+1) not settled; (+1/0) not settled. That puts (+3/+2) 0.71 eV below HSE06's conduction-band bottom. That study's energy at a charge of +2 isn't plain r²SCAN's, whose self-interaction tends to spread a carrier. The trapped electron's energy is taken from its orbital, as calculated in the same structure without that carrier. Not all of that study's levels are settled.", "At a charge of +3, it has 6 O at 1.79 to 1.84 Å, where Li had 6 O at 2.10 to 2.27 Å, and lies 0.3 Å off the site. At a charge of +1, it has 6 O at 1.74 to 1.85 Å, where Li had 6 O at 2.10 to 2.27 Å, and lies 0.3 Å off the site.", "The defect's own relaxation in DD-RSH-CAM gained 0.25 eV at +3, 0.31 eV at +2 and 0.84 eV at +1. With self-interaction taken out, the study in r²SCAN traps an electron 0.71 eV from the conduction-band bottom, at a charge of +2. Methods can differ by half an eV or more on such a carrier, even on one structure.", "The following capture's numbers are only for information, and aren't settled, since one of its two states isn't counted as stable. At a charge of +1 the defect can capture a hole from the valence-band top, which frees 5.05 eV. The atoms then move, by 1.7 amu^½ Å in mass-weighted distance, and give 1.02 eV to phonons, so the emission peaks at 4.03 eV. Of that relaxation, 0.30 eV is the correction for the cell's size, mostly for the ions' polarisation beyond it. The motion and its forces are only those within the cell. By the forces that set off that motion, the phonons' mean energy is 88 meV, and so the Huang–Rhys factor is 12. That makes the band 0.70 eV wide at half its height in the cold, and 0.73 eV at 300 K. The two states' parabolas cross 4.0 eV up, which is the classical barrier to capture without light. Any error in DD-RSH-CAM's gap passes into these energies. This capture is at the level (+2/+1), 5.05 eV above the valence-band top and 1.15 eV below the conduction-band bottom. That isn't among the levels above, since the state at a charge of +2 misses being stable by 0.04 eV where it comes nearest. In that state, with one unpaired electron and 71% of the atoms' spin on one Nb, it has 6 O at 1.79 to 1.85 Å, where Li had 6 O at 2.10 to 2.27 Å, and lies 0.3 Å off the site."]}, "run_times": ["HSE06 single point, with a search for lower states, in our DFT code, 2 runs (80 atoms): 359 to 868 s each on 8 vCPUs (AMD EPYC).", "HSE06 relaxation, with a search for lower states, in our DFT code, 6 runs (80 atoms): 281 to 2,845 s each on 8 vCPUs (AMD EPYC, Intel Xeon).", "HSE06 band edges of the host in our DFT code (10 atoms): 14 s on 16 vCPUs (AMD EPYC).", "HSE06 relaxation of the host's own cell in our DFT code (10 atoms): 31 s on 8 vCPUs (AMD EPYC).", "HSE06 band edges of the host in our DFT code (10 atoms): 104 s on 8 vCPUs (Intel Xeon).", "DD-RSH-CAM single point, with a search for lower states, in our DFT code, 2 runs (80 atoms): 384 to 2,124 s each on 8 vCPUs (AMD EPYC).", "DD-RSH-CAM relaxation, with a search for lower states, in our DFT code, 5 runs (80 atoms): 386 to 10,171 s each on 8 vCPUs (AMD EPYC, Intel Xeon).", "DD-RSH-CAM band edges of the host in our DFT code (10 atoms): 30 s on 16 vCPUs (AMD EPYC).", "DD-RSH-CAM relaxation of the host's own cell in our DFT code (10 atoms): 57 s on 8 vCPUs (AMD EPYC).", "DD-RSH-CAM band edges of the host in our DFT code (10 atoms): 84 s on 8 vCPUs (Intel Xeon).", "HSE06 single point of a reference in our DFT code, 2 runs (1 to 2 atoms): 10 to 11 s each on 8 vCPUs (AMD EPYC).", "r²SCAN single point, with a search for lower states, in our DFT code, 3 runs (80 atoms): 29 to 53 s each on 8 vCPUs (AMD EPYC).", "r²SCAN single point of a reference in our DFT code, 2 runs (1 to 2 atoms): 3 s each on 8 vCPUs (AMD EPYC)."]}